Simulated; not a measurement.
{"formula": "Sr6YAl(BO3)6", "space_group": "R-3", "property": "point defect", "of": {"defect": "Si on B's site"}, "method": {"name": "r²SCAN supercell at one k-point, searched from several starting structures in PBEsol, corrected for its size, and set against HSE06's band edges", "program": "VASP 6.6.1, with our DFT code for the band edges and the permittivity, and pydefect 0.10.1 for the correction"}, "notes": ["Charges from +1 to −1 were calculated, in a supercell of 128 atoms whose images lie 12.2 Å apart. There, at one mean-value k-point, away from Γ, VASP relaxed eleven defect structures with PBEsol, and then, with r²SCAN, the best at each charge that the defect held. A relaxation stops, often at its first step in the second functional, once it is predicted to gain under 4 meV more in the first or 8 meV in the second, and that gain is counted. One that runs out of steps may have up to 50 meV left. The size correction (after Kumagai and Oba) uses a static permittivity of 10.1 to 10.4 by axis.", "The remaining notes are on the crystal's structure and ground state.", "The gap in r²SCAN is typically 20 to 30% too narrow, by our tests."], "caution": "Some of these results are doubtful; see the notes after them.", "values": {"host_band_gap_eV": 6.82, "stable_charges": [1, -1], "transition_levels": [{"charges": "+1/-1", "above_valence_band_eV": 4.76, "below_conduction_band_eV": 2.06}], "formation_energy_with_fermi_level_at_valence_band_top_eV": {"+1": -2.61, "0": 2.57, "-1": 6.92}, "formation_energy_with_fermi_level_in_mid_gap_eV": 0.8, "growth_for_these_energies": {"favours_the_defect": "most", "chemical_potentials_from_elements_at_0_K_eV": {"Si": -0.6, "B": -0.25}, "in_equilibrium_with": ["solid YBO₃ from the Materials Project", "solid SrB₆ from the Materials Project", "solid Sr₂SiO₄ from the Materials Project", "solid SrSiO₃ from the Materials Project", "solid Sr₂Al₂SiO₇ from the Materials Project"]}, "capture_of_a_carrier": {"charge_before": -1, "captures": "hole", "zero_phonon_line_eV": 4.35, "relaxation_energy_eV": 1.63, "mean_phonon_energy_meV": 78, "huang_rhys_factor": 21.0, "classical_barrier_to_nonradiative_capture_eV": 1.13, "emission_peak_if_radiative_eV": 2.72, "emission_width_at_300_K_eV": 0.88}}, "structure": {"cell": {"a": 12.164, "c": 9.089}, "sites": [["Sr", "18f", 0.042, 0.4725, 0.3045], ["Y", "3a", 0, 0, 0], ["Al", "3b", 0, 0, 0.5], ["B", "18f", 0.0573, 0.1901, 0.244], ["O", "18f", 0.0088, 0.2633, 0.195], ["O", "18f", 0.0312, 0.8701, 0.151], ["O", "18f", 0.0413, 0.1494, 0.3884]], "relaxed_in": "r²SCAN", "starting_structure": "a calculated one from the Materials Cloud three-dimensional crystals database, as copied in the data set Massive Atomic Diversity"}, "ground_state": {"method": "r²SCAN", "program": "our DFT code", "energy_above_hull_meV_per_atom": 0, "magnetic_order": "none"}, "notes_on_the_results": {"notes": ["Aligned by the mean electrostatic potential, HSE06's valence-band top lies 0.85 eV below r²SCAN's, and its conduction-band bottom 0.22 eV above r²SCAN's, whose gap is 5.75 eV with the supercell's settings. Unless it is said below, a deep level stays put while those edges move, so its depth changes by that edge's shift.", "The level (+1/−1) takes more than one electron at once (negative U), and there the charge 0 lies 0.41 eV higher.", "At a charge of +1, it has 4 O at 1.59 to 1.73 Å, where B had 3 O at 1.38 Å, and lies 0.5 Å off the site. At a charge of −1, it has 3 O at 1.64 to 1.70 Å, where B had 3 O at 1.38 Å, and lies 0.6 Å off the site.", "At a charge of −1 the defect can capture a hole from the valence-band top, which frees 4.35 eV. The atoms then move, by 3.0 amu^½ Å in mass-weighted distance, and give 1.63 eV to phonons, so the emission peaks at 2.72 eV. Of that relaxation, 0.38 eV is the correction for the cell's size, mostly for the ions' polarisation beyond it. The motion and its forces are only those within the cell. By the forces that set off that motion, the phonons' mean energy is 78 meV, and so the Huang–Rhys factor is 21. That makes the band 0.84 eV wide at half its height in the cold, and 0.88 eV at 300 K. The two states' parabolas cross 1.1 eV up, which is the classical barrier to capture without light. Any error in HSE06's gap passes into these energies. This capture is at the level (0/−1), 4.35 eV above the valence-band top and 2.47 eV below the conduction-band bottom. That isn't among the levels above, since the state at a charge of 0 misses being stable by 0.41 eV where it comes nearest. In that state, with one unpaired electron and 52% of the atoms' spin on one Si and one O, it has 3 O at 1.59 to 1.63 Å, where B had 3 O at 1.38 Å, and lies 0.3 Å off the site. Stiff modes rule the phonons' mean energy, so the Huang–Rhys factor is a lower bound. The hole is taken from its band's edge, though by this method it first traps itself in this crystal, by 0.98 eV, which would lower the zero-phonon line by as much. In our tests in GaN, this method's emission peaks were 0.15 to 0.9 eV too low.", "O₂ is taken as no richer than at 1000 K and 1 bar, and all else is at 0 K. With the Fermi level less than 2.61 eV above the valence-band top its energy is below zero, so it would form until it had pushed the Fermi level back. The supercell's shape and volume were held, and the strain around this Si reaches its images, so the formation energies may be too high or too low.", "Only the nearest neighbours are listed, so longer bonds may be left out. HSE06 often makes so wide a gap too narrow, by a few tenths of an eV or, in the widest, by over 2 eV, so levels may lie further from one edge or both than is given, and one just inside the true gap may be missed. The edges' error also passes into the formation energies of charged states, and of those with a shallow or localised carrier."], "on_the_method": {"known_error": "Twenty donors' levels were 0.15 eV from measured ones on average, but the seven deeper than 0.1 eV were 0.4 off and the worst 1.4; formation energies were 0.5 eV off for Schottky and Frenkel pairs, nearly all in halides, and a like calculation of neutral oxygen vacancies was 0.8 eV off."}}, "run_times": {"this_property": ["Our DFT code, r²SCAN single point (32 atoms, 3×3×3 k-mesh): 13 s on 4 vCPUs (AMD EPYC).", "Our DFT code, HSE06 single point with band energies (32 atoms, 3×3×3 k-mesh, bands at 1 k-point): 1.7 min on 16 vCPUs (Intel Xeon).", "Our DFT code, r²SCAN single point with band energies (32 atoms, 4×4×4 k-mesh, bands at 4 k-points): 12 s on 16 vCPUs (Intel Xeon).", "Our DFT code, r²SCAN DFPT Γ-point phonons, permittivity and Born charges with their ground state (32 atoms, 3×3×3 k-mesh, further k-points of its own for the field's response): 59 s on 16 vCPUs (AMD EPYC).", "pydefect, finite-size charge corrections, 11 runs: 2 to 3 s each on 4 vCPUs, summing to 29 s.", "Its runs, timed or not, include those on the perfect crystal, and any on an element, but not those behind its hull of competing phases."]}}